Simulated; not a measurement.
{"formula": "TlMnScS3", "space_group": "Cmcm", "property": "magnetic ground state among collinear orders", "method": {"name": "r²SCAN", "program": "dft", "known_error": "On insulators without a U in our tests, it told rightly whether a magnet has a net moment or is an antiferromagnet in 124 of 135, missed measured ordered moments by 0.4 μB on average, and gave an order to 9 of 22 that really have none. Its competing phases and elements may have used any of our builds. Put on one zero, their energies agreed within 0.13 meV per atom in nine of ten, but about one magnetic run in fifty ended in another state."}, "notes": ["The moments are spins alone, and a site's is that within a sphere whose radius is about 0.4 of its atom's shortest bond.", "A label such as S2 counts that element's sites, in the structure's order.", "The values with spin–orbit coupling rest on a further run, with no atom moved and the spins started along c. All the others leave it out."], "caution": "Some of these results are doubtful; see the notes after them.", "values": {"magnetic_order": "antiferromagnetic", "kind_of_order_is_decided_in_this_method": true, "net_moment_μB_per_formula_unit": 0.0, "site_moments_μB": {"Mn": [3.9, -3.9], "S2": [0.04, -0.04]}, "with_spin_orbit": {"sizes_of_spin_moments_μB": {"Mn": 3.9}}, "without_it_on_the_same_k_points": {"sizes_of_spin_moments_μB": {"Mn": 3.9}}, "list_of_orders": [{"order": "the ground state's order (spins opposed in all of the Mn–Mn pairs at 3.84 Å, none at 5.34 Å and half at 7.31 Å)", "energy_meV_per_magnetic_atom": -110}, {"order": "spins opposed in all of the Mn–Mn pairs at 3.84 Å, half at 5.34 Å and half at 7.31 Å", "energy_meV_per_magnetic_atom": -96}, {"order": "spins opposed in all of the Mn–Mn pairs at 3.84 Å, all at 5.34 Å and half at 7.31 Å", "energy_meV_per_magnetic_atom": -81}, {"order": "spins opposed in none of the Mn–Mn pairs at 3.84 Å, all at 5.34 Å and all at 7.31 Å", "energy_meV_per_magnetic_atom": -58}, {"order": "parallel spins", "energy_meV_per_magnetic_atom": 0}]}, "structure": {"cell": {"a": 3.812, "b": 14.134, "c": 10.205}, "sites": [["Tl", "4c", 0, 0.2634, 0.25], ["Mn", "4c", 0, 0.5486, 0.25], ["Sc", "4a", 0, 0, 0], ["S", "4c", 0, 0.9475, 0.25], ["S", "8f", 0, 0.3783, 0.5459]], "relaxed_in": "r²SCAN", "starting_structure": "a calculated one from the Alexandria database"}, "ground_state": {"method": "r²SCAN", "program": "dft", "energy_above_hull_meV_per_atom": 43}, "notes_on_the_results": {"notes": ["By their coarse meshes of k-points, the list's energies can be several meV off.", "Spins are opposed in all of the Mn–Mn pairs at 3.81 Å and in none at 5.28 Å. The spins form alternating (110) layers, 3.7 Å apart.", "This is the lowest state found from nine collinear starts. The list's distances and energies, per Mn, are from rougher runs with fewer k-points, on the structure relaxed from parallel spins. With the two compared states relaxed and with the full k-points, this state lies 120 meV per Mn below parallel spins. The list leaves out further states, from −57 up.", "Without a U, the gap in r²SCAN of a compound with moments on an open d shell can be several times too narrow."]}}